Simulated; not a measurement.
{"formula": "Pd4Au2Bi3", "space_group": "C2/m", "property": "electric field gradients and quadrupole couplings", "method": {"name": "r²SCAN", "program": "our DFT code", "known_error": "These runs use's own PAW data, which differ from the ground state's."}, "notes": ["Spin–orbit coupling is left out, which can move the gradients at and beside Au and Bi. In our tests it moved some heavy elements' by next to nothing, and Bi's in Bi₂Se₃ by over half."], "caution": "Some of these results are doubtful; see the notes after them.", "structure": {"cell": {"a": 9.756, "b": 3.725, "c": 10.035, "beta": 93.41}, "sites": [["Pd", "4i", 0.1342, 0, 0.4384], ["Pd", "4i", 0.3137, 0, 0.0878], ["Au", "4i", 0.3409, 0, 0.7805], ["Bi", "2a", 0, 0, 0], ["Bi", "4i", 0.4019, 0, 0.3531]], "relaxed_in": "r²SCAN", "starting_structure": "a calculated one from the Alexandria database"}, "values": {"sites": {"Pd1": {"Vzz_1e21_V_per_m2": 1.43, "asymmetry": 0.15, "isotope": "105Pd", "quadrupole_coupling_size_MHz": 22.8, "highest_NQR_line_MHz": 6.81}, "Pd2": {"Vzz_1e21_V_per_m2": 2.65, "asymmetry": 0.27, "isotope": "105Pd", "quadrupole_coupling_size_MHz": 42.3, "highest_NQR_line_MHz": 12.5}, "Au": {"Vzz_1e21_V_per_m2": 12.3, "asymmetry": 0.68, "isotope": "197Au", "quadrupole_coupling_size_MHz": 163, "highest_NQR_line_MHz": 87.6}, "Bi1": {"Vzz_1e21_V_per_m2": 52.5, "asymmetry": 0.66, "Vzz_axis": "at 89° to its shortest bond (to Pd)", "isotope": "209Bi", "quadrupole_coupling_size_MHz": 536, "highest_NQR_line_MHz": 86.0}, "Bi2": {"Vzz_1e21_V_per_m2": -25.4, "asymmetry": 0.63, "Vzz_axis": "at 42° to its shortest bond (to Pd)", "isotope": "209Bi", "quadrupole_coupling_size_MHz": 259, "highest_NQR_line_MHz": 41.8}}}, "ground_state": {"method": "r²SCAN", "program": "our DFT code", "energy_above_hull_meV_per_atom": 85, "magnetic_order": "none"}, "notes_on_the_results": {"notes": ["The gradients are for atoms at rest. Vzz is the tensor's principal value of largest size. A coupling is the size of eQVzz/h, for the isotope's tabulated quadrupole moment Q (Stone, IAEA, INDC(NDS)-0833, 2021, and for Bi arXiv:2503.19488). A site's number counts its element's sites in the structure's order.", "By Löwdin's projections in our DFT code, Bi1's p orbital along the axis of Vzz holds 0.99 electrons, and the two across it 1.10 each on average; Bi2's p orbital along the axis of Vzz holds 1.10 electrons, and the two across it 1.02 each on average. These counts move charge from anions to cations, so they compare only between sites with like neighbours, and to about 0.03 electron. In our tests an imbalance of under 0.2 electron followed the gradient poorly.", "The gradient at Pd1 and Pd2 is what is left of large parts that cancel. In our repeats of gradients over 0.3 × 10²¹ V/m² that passed our other checks, our DFT code's and VASP's sizes differed by over a quarter at 3 of 36 sites of Pd.", "The gradient at Au is less sure than the known error says. Those of linear gold(I) were 11 to 38% too small, and those of square-planar gold(III) up to 1.9 mm/s off, most of all where the measured one is near zero.", "At Pd1, Pd2 and Au, a coarser mesh of k-points may change the gradient by up to a quarter, or by 0.04 × 10²¹ V/m² where it is small."]}, "run_times": {"this_property": ["Our DFT code, r²SCAN single point with electric field gradients (9 atoms, 2,160 k-points): 1.9 min on 16 vCPUs (Intel Xeon).", "Our DFT code, r²SCAN single point with electric field gradients on a coarser k-mesh as a check (9 atoms, 1,152 k-points): 1.8 min on 4 vCPUs (Intel Xeon).", "Our DFT code, r²SCAN single point (9 atoms, 540 k-points): 31 s on 16 vCPUs (Intel Xeon).", "Together these used 45 vCPU-minutes."]}}